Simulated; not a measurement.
{"material": "ZrO2 with Ca on 3.12% of the cation sites and compensating vacancies on 1.56% of the O sites, as a (111) film at -3% biaxial strain", "series": ["Fluorite oxides with 1 Ca on cation sites and 1 anion vacancy, in a cell of 32 formula units, as a (111) film at -3% strain: the host changes", "ZrO2 with 1 X on cation sites and 1 anion vacancy, in a cell of 32 formula units, as a (111) film at -3% strain: the element X changes", "ZrO2 with 1 Ca on cation sites and 1 anion vacancy, in a cell of 32 formula units, as a (111) film: the strain changes"], "method": "Plane-wave PAW DFT in our DFT code, with static nuclei, in a neutral periodic cell of 32 formula units, Zr31CaO63. Structures were searched with the learned potential PET-MAD, which also proposed the steps, and relaxed on r²SCAN+rVV10's forces at the k-point (¼, ¼, ¼). Values in r²SCAN, PBEsol and LDA are each relaxed again in that functional, on its own lattice, and HSE06's are single points on the r²SCAN+rVV10 structures. Energies, gaps and charges are taken on four k-points that include Γ, after a search for lower electronic states, which also tries spin in the main method, and in the others if the gap is narrow. A gap is between the last filled and the first empty level there, a defect's included. The smooth cutoff is centred at 570 eV, or 510 eV in HSE06. The film is a bulk cell with no surfaces, whose plane is held at this strain from the same composition's stress-free polar phase (positive is tensile). It can stretch and shear out of that plane. The polar phase's long axis is a, its polar and spacer layers alternate along b, and its polar axis is c. Space groups are those of the pure oxides. Each phase was tested for a plateau by relaxing its atoms further, towards 0.001 eV/Å, and then its cell if they moved, and any fall of over 0.5 meV per formula unit was kept. The cations are in one fixed quasi-random arrangement. Coordinations are Hoppe's effective ones, with their weighted bond lengths. PET-MAD tried each compensating vacancy or guest anion on each site in turn, separately in each stress-free phase. The search for the tetragonal phase leans against forms in which Hf and Zr lose their eighth bond, and of two searches for a sevenfold phase, one that keeps it whole is preferred to one that half collapses. Each rival phase is clamped to the same plane, in the lowest of the orientations that fit it best. The polar phase has the film's named orientation, and is listed again in its own lowest one, which is the fair match for its rivals. Lattices are in the first one's axes. The orientations that are tried follow the pure phase's shape and symmetry, so with dopants or vacancies an untried one can lie lower. The other methods keep the main one's orientations, which needn't be their lowest, as the functionals differ in how far they favour a denser one. A phase that wasn't found may last in an orientation that fits less well. Two cells' levels are lined up by the mean electrostatic potential at their O atoms. There is no vibrational, surface or interface energy.", "known_errors": ["The checks against measurements give mean differences, for r²SCAN+rVV10 unless another method is named. Our marks were set beforehand. A value's is in brackets, and changes between compositions or stresses have to be within 50% of their size, with 80% going the right way.", "The polar phase's lattice constants, against measured ones of HfO2 with Ce, Y or Zr and of ZrO2: 0.6% off on 16 values (mark 1%). This met our marks.", "The HSE06 gap, against a film of Hf0.5Zr0.5O2: 6% too high on 1 value (mark 10%). This met our marks.", "The tetragonal phase's energy over the monoclinic's at 0 K, against the heats of that change in hot HfO2 and ZrO2: 28% too high on 2 values (mark 30%); the change is 98% off. This missed our marks.", "Whether the dopants with which one lab found a high remanent polarisation (Y, La, Sr, Ba, Nd, Sm and Er) favour polar over monoclinic HfO2, at 6.25%, more than those with a low one (Al, Ga, In, Mg, Co and Ni): 42 of 42 pairs go the right way. This met our marks. The order within either group wasn't tested.", "Which way HfO2's phases move with more Y, Sr, Ba, Mg or Ce, against experiment: 5 of 6 go the right way. This met our marks. The wrong one is Mg's.", "Other dopants weren't checked, nor the effects of vacancies or strain.", "VASP's r²SCAN+rVV10 differs by 6% on 23 energies (of 36 meV per formula unit on average).", "In undoped crystals, on 33 energies (of 47 meV per formula unit on average), the differences from the RPA are 6% for r²SCAN+rVV10, 33% for r²SCAN, 13% for PBEsol, 35% for LDA and 50% for HSE06.", "A doped cell's stress-free phases are searched twice, the second time harder. So a lower form may remain.", "Another quasi-random arrangement of the dopants changed 84 energies between phases by 24% on average, and 28 meV per formula unit at most."], "doubts": ["Some of these results are doubtful; see the notes after them."], "energy_over_the_polar_phase_meV_per_formula_unit": {"antipolar orthorhombic (Pbca)": {"r²SCAN+rVV10": -22.8, "r²SCAN": -19.1, "PBEsol": -19.0, "LDA": -20.7, "HSE06": -16.3, "methods_agree_on_the_sign": "yes"}, "tetragonal (P4₂/nmc)": {"r²SCAN+rVV10": -36.4, "PBEsol": -40.5, "LDA": -46.2, "HSE06": -41.3, "methods_agree_on_the_sign": "yes among these, but there is no value in r²SCAN"}, "best-oriented polar": {"r²SCAN+rVV10": -0.5, "r²SCAN": -0.5, "PBEsol": -0.5, "LDA": -0.5, "HSE06": -0.5, "methods_agree_on_the_sign": "too close to tell"}}, "lowest_of_these": {"r²SCAN+rVV10": "tetragonal", "PBEsol": "tetragonal", "LDA": "tetragonal", "HSE06": "tetragonal", "note": "In r²SCAN+rVV10 a cell that isn't counted as its phase lies lower still: the monoclinic start's end."}, "changes": {"from": "ZrO2 with Ca on 3.12% of the cation sites and compensating vacancies on 1.56% of the O sites, as a (111) film at 0% biaxial strain", "the antipolar orthorhombic (Pbca) phase's energy over that of the polar phase in the film's named orientation, in meV per formula unit": {"r²SCAN+rVV10": -11.8, "r²SCAN": -11.5, "PBEsol": -10.4, "LDA": -10.4, "HSE06": -11.2, "methods_agree_on_the_sign": "yes"}, "the tetragonal (P4₂/nmc) phase's energy over that of the polar phase in the film's named orientation, in meV per formula unit": {"r²SCAN+rVV10": -50.9, "PBEsol": -55.2, "LDA": -44.6, "HSE06": -62.2, "methods_agree_on_the_sign": "yes among these, but there is no value in r²SCAN"}, "the best-oriented polar phase's energy over that of the polar phase in the film's named orientation, in meV per formula unit": {"r²SCAN+rVV10": -0.5, "r²SCAN": -0.5, "PBEsol": -0.5, "LDA": -0.5, "HSE06": -0.5, "methods_agree_on_the_sign": "too close to tell"}, "the polar phase's gap, in eV": {"r²SCAN+rVV10": 0.08, "r²SCAN": 0.08, "PBEsol": 0.07, "LDA": 0.09, "HSE06": 0.09, "methods_agree_on_the_sign": "yes"}, "the polar phase's last filled and first empty levels, in eV": {"HSE06": [0.02, 0.12]}}, "phases": {"polar orthorhombic (Pca2₁)": {"search": "PET-MAD relaxed 17 starts, of which 17 kept this phase, and r²SCAN+rVV10 refined 1.", "r²SCAN+rVV10": {"a_b_c_A": [5.206, 5.018, 5.058], "angles_deg": [87.6, 87.8, 87.8], "volume_per_cation_site_A3": 32.96, "by_element": {"Ca": {"coordination": 6.1, "bond_A": 2.281, "bader_charge_e": 1.57}, "Zr": {"coordination": 6.6, "bond_A": 2.122, "bader_charge_e": 2.68}, "O": {"coordination": 3.4, "bond_A": 2.124, "bader_charge_e": -1.34}}, "mean_anion_shifts_from_fluorite_A": {"tetragonal_along_a": 0.338, "polar_along_c": 0.287, "antipolar_along_c": 0.28}, "mean_stress_in_the_plane_GPa": -12.1, "rms_shift_from_the_pure_phase_A": 0.11}, "r²SCAN": {"a_b_c_A": [5.22, 5.03, 5.075], "angles_deg": [87.5, 87.8, 87.8]}, "PBEsol": {"a_b_c_A": [5.192, 5.01, 5.049], "angles_deg": [87.5, 87.8, 87.8]}, "LDA": {"a_b_c_A": [5.149, 4.976, 5.009], "angles_deg": [87.5, 87.8, 87.8]}, "gap_eV": {"r²SCAN+rVV10": 3.97, "r²SCAN": 4.03, "PBEsol": 3.56, "LDA": 3.55, "HSE06": 5.11}, "lowest_sites_found": [{"what": "anion vacancy", "bonded_sites": ["Ca", "Zr", "Zr"], "nearest_dopant_A": 2.1}]}, "monoclinic (P2₁/c)": {"search": "PET-MAD relaxed 2 starts, of which 0 kept this phase, and r²SCAN+rVV10 refined 1.", "not_found": "In r²SCAN+rVV10 it relaxed to a structure nearer to the tetragonal phase. It ended 0.34 Å rms from the pure tetragonal phase, with 1 atom over 0.7 Å from its sites, and 41% of the way to the monoclinic phase. That end lies at -51.2 meV per formula unit from the polar phase."}, "antipolar orthorhombic (Pbca)": {"search": "PET-MAD relaxed 19 starts, of which 19 kept this phase, and r²SCAN+rVV10 refined 2.", "r²SCAN+rVV10": {"a_b_c_A": [5.207, 4.992, 5.057], "angles_deg": [87.9, 87.8, 88.1], "volume_per_cation_site_A3": 32.8, "by_element": {"Ca": {"coordination": 5.8, "bond_A": 2.276, "bader_charge_e": 1.57}, "Zr": {"coordination": 6.7, "bond_A": 2.125, "bader_charge_e": 2.68}, "O": {"coordination": 3.4, "bond_A": 2.126, "bader_charge_e": -1.34}}, "mean_stress_in_the_plane_GPa": -11.4}, "r²SCAN": {"a_b_c_A": [5.218, 5.005, 5.072], "angles_deg": [87.9, 87.8, 88.1]}, "PBEsol": {"a_b_c_A": [5.194, 4.983, 5.047], "angles_deg": [87.9, 87.8, 88.1]}, "LDA": {"a_b_c_A": [5.154, 4.948, 5.006], "angles_deg": [87.9, 87.7, 88.0]}, "gap_eV": {"r²SCAN+rVV10": 4.13, "r²SCAN": 4.2, "PBEsol": 3.7, "LDA": 3.66, "HSE06": 5.28}, "last_filled_and_first_empty_levels'_shifts_from_the_polar_phase_eV": {"HSE06": [-0.14, 0.02]}, "lowest_sites_found": [{"what": "anion vacancy", "bonded_sites": ["Ca", "Zr", "Zr"], "nearest_dopant_A": 2.0}]}, "tetragonal (P4₂/nmc)": {"search": "PET-MAD relaxed 27 starts, of which 27 kept this phase, and r²SCAN+rVV10 refined 4.", "r²SCAN+rVV10": {"a_b_c_A": [5.139, 5.114, 5.259], "angles_deg": [84.5, 86.4, 87.5], "volume_per_cation_site_A3": 34.29, "by_element": {"Ca": {"coordination": 6.7, "bond_A": 2.324, "bader_charge_e": 1.58}, "Zr": {"coordination": 6.3, "bond_A": 2.133, "bader_charge_e": 2.68}, "O": {"coordination": 3.2, "bond_A": 2.138, "bader_charge_e": -1.34}}, "mean_stress_in_the_plane_GPa": -0.6, "rms_shift_from_the_pure_phase_A": 0.2, "share_of_Hf_and_Zr_with_eight_bonds_of_those_that_vacancies_allow": 0.33}, "PBEsol": {"a_b_c_A": [5.134, 5.11, 5.259], "angles_deg": [84.3, 86.2, 87.4]}, "LDA": {"a_b_c_A": [5.054, 5.025, 5.093], "angles_deg": [86.1, 87.9, 88.3]}, "gap_eV": {"r²SCAN+rVV10": 4.38, "PBEsol": 3.95, "LDA": 3.9, "HSE06": 5.53}, "last_filled_and_first_empty_levels'_shifts_from_the_polar_phase_eV": {"HSE06": [-0.18, 0.24]}, "lowest_sites_found": [{"what": "anion vacancy", "bonded_sites": ["Ca", "Zr", "Zr"], "nearest_dopant_A": 2.1}]}, "best-oriented polar": {"search": "PET-MAD relaxed 21 starts, of which 19 kept this phase, and r²SCAN+rVV10 refined 2.", "r²SCAN+rVV10": {"a_b_c_A": [5.207, 5.049, 5.029], "angles_deg": [87.6, 88.1, 87.5], "volume_per_cation_site_A3": 32.98, "by_element": {"Ca": {"coordination": 6.1, "bond_A": 2.284, "bader_charge_e": 1.57}, "Zr": {"coordination": 6.6, "bond_A": 2.122, "bader_charge_e": 2.68}, "O": {"coordination": 3.4, "bond_A": 2.124, "bader_charge_e": -1.34}}, "mean_stress_in_the_plane_GPa": -12.0}, "r²SCAN": {"a_b_c_A": [5.222, 5.066, 5.042], "angles_deg": [87.5, 88.1, 87.4]}, "PBEsol": {"a_b_c_A": [5.193, 5.041, 5.02], "angles_deg": [87.5, 88.1, 87.5]}, "LDA": {"a_b_c_A": [5.15, 5.003, 4.985], "angles_deg": [87.5, 88.0, 87.5]}, "gap_eV": {"r²SCAN+rVV10": 3.95, "r²SCAN": 4.01, "PBEsol": 3.55, "LDA": 3.54, "HSE06": 5.1}, "last_filled_and_first_empty_levels'_shifts_from_the_polar_phase_eV": {"HSE06": [0.0, -0.02]}}, "non-polar orthorhombic (Pbcn)": {"not_found": "It wasn't found without stress, so it wasn't tried as a film."}}, "r²SCAN+rVV10_structure_of_the_polar_phase": {"cell_A": [[10.407, 0.207, 0.214], [0.178, 10.033, 0.214], [0.178, 0.207, 10.113]], "fractional_positions": {"Ca": "0.0113 0.0059 0.0122", "Zr": "0.0167 0.0068 0.4988; 0.9865 0.2434 0.2467; 0.9863 0.2404 0.7491; 0.0112 0.5122 0.0027; 0.0163 0.5038 0.4975; 0.9864 0.7457 0.2533; 0.9870 0.7344 0.7305; 0.2361 0.0136 0.2535; 0.2328 0.0115 0.7545; 0.2639 0.2390 0.9968; 0.2663 0.2390 0.5000; 0.2352 0.5128 0.2488; 0.2353 0.5095 0.7532; 0.2676 0.7448 0.9991; 0.2704 0.7419 0.5005; 0.5175 0.0081 0.9985; 0.5175 0.0083 0.4989; 0.4838 0.2419 0.2469; 0.4835 0.2403 0.7460; 0.5090 0.5018 0.0020; 0.5142 0.5047 0.5023; 0.4826 0.7421 0.2497; 0.4842 0.7427 0.7484; 0.7402 0.0145 0.2446; 0.7384 0.0146 0.7470; 0.7686 0.2411 0.9980; 0.7687 0.2398 0.4984; 0.7366 0.5089 0.2547; 0.7353 0.5083 0.7544; 0.7479 0.7377 0.0101; 0.7628 0.7405 0.5029", "O": "0.1351 0.1516 0.1293; 0.1196 0.1514 0.3781; 0.1305 0.1425 0.6234; 0.1270 0.1613 0.8714; 0.0661 0.4201 0.1854; 0.1865 0.4115 0.4300; 0.0683 0.4132 0.6820; 0.1841 0.4193 0.9371; 0.1290 0.6541 0.1238; 0.1201 0.6478 0.3760; 0.1335 0.6428 0.6207; 0.1089 0.6544 0.8741; 0.0707 0.9175 0.2179; 0.1920 0.9176 0.4448; 0.0607 0.9131 0.6935; 0.1844 0.9078 0.9283; 0.3854 0.1060 0.1250; 0.3703 0.1062 0.3756; 0.3834 0.1058 0.6261; 0.3704 0.1025 0.8749; 0.3176 0.3431 0.1789; 0.4376 0.3380 0.4342; 0.3152 0.3413 0.6803; 0.4342 0.3388 0.9287; 0.3823 0.6078 0.1281; 0.3684 0.6049 0.3764; 0.3838 0.6066 0.6281; 0.3638 0.6069 0.8763; 0.3193 0.8436 0.1796; 0.4386 0.8416 0.4296; 0.3159 0.8396 0.6817; 0.4415 0.8400 0.9323; 0.6304 0.1448 0.1213; 0.6214 0.1472 0.3719; 0.6311 0.1462 0.6208; 0.6174 0.1470 0.8731; 0.5680 0.4109 0.1861; 0.6853 0.4119 0.4341; 0.5682 0.4128 0.6875; 0.6839 0.4149 0.9352; 0.6264 0.6394 0.1295; 0.6165 0.6477 0.3791; 0.6322 0.6436 0.6287; 0.6116 0.6443 0.8797; 0.5818 0.9024 0.1741; 0.6884 0.9102 0.4233; 0.5703 0.9114 0.6794; 0.6973 0.9127 0.9262; 0.8771 0.1216 0.1320; 0.8709 0.1038 0.3757; 0.8844 0.1073 0.6240; 0.8650 0.1108 0.8711; 0.8199 0.3496 0.1751; 0.9350 0.3416 0.4287; 0.8149 0.3405 0.6783; 0.9315 0.3533 0.9234; 0.8777 0.6130 0.1280; 0.8662 0.6092 0.3760; 0.8820 0.6008 0.6260; 0.8656 0.6346 0.8779; 0.8384 0.8573 0.1477; 0.9379 0.8339 0.4434; 0.8166 0.8398 0.6827"}}, "notes_on_the_results": {"doubts": ["The cell that is listed as tetragonal is so only on average. It has distorted with the cell's own period, and only 33% of the Hf and Zr that could have eight bonds keep them. An undistorted tetragonal phase would lie higher.", "In r²SCAN, the tetragonal phase distorted past our own limits for counting it as that phase. It ended 0.33 Å rms from the pure tetragonal phase, with 0 atoms over 0.7 Å from its sites, and 38% of the way to the monoclinic phase."]}, "run_times": ["one phase's search with PET-MAD, and its r²SCAN+rVV10 relaxations in our DFT code, 10 runs (95 atoms): 512 to 3,017 s each on 4 vCPUs (AMD EPYC).", "tighter r²SCAN+rVV10 relaxations of the phases in our DFT code, 5 runs (95 atoms): 48 to 79 s each on 8 vCPUs (AMD EPYC, Intel Xeon).", "one phase's r²SCAN+rVV10 relaxations in our DFT code as a clamped film, with starts and steps from PET-MAD, 5 runs (95 atoms): 154 to 569 s each on 8 vCPUs (AMD EPYC).", "r²SCAN+rVV10 single points in our DFT code, with a search for lower electronic states and Bader charges (95 atoms): 1,198 s on 8 vCPUs (Intel Xeon).", "the phases, bands and saddle relaxed again in r²SCAN, in our DFT code, with steps from PET-MAD (95 atoms): 1,244 s on 8 vCPUs (Intel Xeon).", "tighter r²SCAN relaxations of the phases in our DFT code (95 atoms): 230 s on 8 vCPUs (Intel Xeon).", "r²SCAN single points in our DFT code, with a search for lower electronic states (95 atoms): 294 s on 8 vCPUs (AMD EPYC).", "the phases, bands and saddle relaxed again in PBEsol, in our DFT code, with steps from PET-MAD (95 atoms): 597 s on 8 vCPUs (Intel Xeon).", "tighter PBEsol relaxations of the phases in our DFT code (95 atoms): 127 s on 8 vCPUs (AMD EPYC).", "PBEsol single points in our DFT code, with a search for lower electronic states (95 atoms): 142 s on 8 vCPUs (Intel Xeon).", "the phases, bands and saddle relaxed again in LDA, in our DFT code, with steps from PET-MAD (95 atoms): 582 s on 8 vCPUs (AMD EPYC).", "tighter LDA relaxations of the phases in our DFT code (95 atoms): 165 s on 8 vCPUs (Intel Xeon).", "LDA single points in our DFT code, with a search for lower electronic states (95 atoms): 121 s on 8 vCPUs (Intel Xeon).", "HSE06 single points in our DFT code, with a search for lower electronic states (95 atoms): 2,500 s on 16 vCPUs (Intel Xeon).", "HSE06 single points in our DFT code, with a search for lower electronic states (95 atoms): 18 s on one H100."]}